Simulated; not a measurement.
{"formula": "Ti10CoSb5", "space_group": "I422", "property": "a calculation that gave no result", "of": {"calculation": "a core-hole calculation", "settings": {"element": "Co"}}, "method": {"name": "a core-hole calculation in r²SCAN, for the crystal as relaxed in r²SCAN", "program": "VASP 6.6.1"}, "notes": ["The remaining notes are on the crystal's structure and ground state.", "r²SCAN puts the magnetic metals Cr, Fe and Co too low in energy beside many of their compounds, so one that has been made can seem unstable, most of all where that element is among its competing phases.", "r²SCAN can give a metal moments that are too large, or that the real one lacks, and can choose the wrong order."], "caution": "The crystal's structure or ground state is in some doubt; see the notes after the results.", "structure": {"cell": {"a": 10.45, "c": 5.228}, "sites": [["Ti", "4c", 0, 0.5, 0], ["Ti", "16k", 0.0748, 0.2177, 0.2384], ["Co", "2a", 0, 0, 0], ["Sb", "2b", 0, 0, 0.5], ["Sb", "8j", 0.1636, 0.6636, 0.25]], "relaxed_in": "r²SCAN", "starting_structure": "a calculated one, made by putting other elements into a structure from the Materials Project or the Crystallography Open Database and relaxing it with the learned potential PET-OMat"}, "ground_state": {"method": "r²SCAN", "program": "our DFT code", "energy_above_hull_meV_per_atom": 5, "magnetic_order": "antiferromagnetic", "kind_of_order_is_decided_in_this_method": false}, "notes_on_the_results": {"notes": ["It was stopped before it finished.", "The remaining notes are on the crystal's structure and ground state.", "The magnetic order is undecided, since the lowest states are too close to rank with confidence.", "A non-collinear magnetic order, of which none was calculated, is likely to be lower.", "In its magnetic order, a distortion shifts atoms by up to 0.01 Å, which is averaged out in the structure that is given."]}, "run_times": {"this_calculation": ["VASP, r²SCAN ground state with its core levels, unfinished (32 atoms, 175 k-points, spin-polarised): 16 h on 16 vCPUs (Intel Xeon)."]}}